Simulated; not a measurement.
{"formula": "Ho", "space_group": "P6_3/mmc", "property": "relaxed structure and ground state", "method": {"name": "r²SCAN+D3", "program": "our DFT code", "in_general": "The crystal is relaxed with density functional theory in our DFT code, a plane-wave PAW code, using r²SCAN+D3, with spin. That is r²SCAN, a meta-GGA functional, with the D3(BJ) correction for dispersion forces. DFT starts from a learned potential's guess (PET-MAD or PET-OMat) where that lies near the starting structure, and from the starting structure too where the guess goes far. A few collinear magnetic orders are tried wherever a moment survives, and the relaxation keeps the starting symmetry unless such an order lowers it. All this is at 0 K, for perfectly ordered crystals, without zero-point energy, spin–orbit coupling or a Hubbard U. D3 adds an attraction between pairs of atoms, whose strength goes by their elements and their numbers of neighbours. It is used with Becke–Johnson damping and without its three-body term. D4 has one, but its pair terms differ too, since they depend on charges and have other fitted numbers. In the binding between layers, chains or molecules, that difference outweighed the triples in about half of 38 crystals that we compared. For some elements the pairs' strength can change abruptly with the number of neighbours, which put steps of up to 75 meV per atom in the energies of their measured crystals as we scaled the cells. Such steps turned up with Cr, Mn, Fe, Co, Ni, Ge, Mo, Tc, Ru, Pd, In, Sn, W, Re, Tl and Pb, though seldom with some of them.", "caveats": ["Holding 4f in the core leaves false steps in formation energy. Beyond La's own error against measurement, our sesquioxides in plain r²SCAN are bound too weakly by 0.4 eV for each Pr, 0.25 for Nd and 0.1 for Sm, and too strongly by up to 0.1 for Tb to Er and 0.2 for Tm.", "The steps are smaller in alloys. The energy above competing phases mostly cancels these steps. A frozen 4f shell overstates the lanthanides' contraction. In our r²SCAN tests against measured cells, insulators' volumes were typically 2% too large with Pr or Nd and 1 to 2% too small with Dy to Tm, against 0.5% too large with Y, La or Lu.", "Our PAW files hold the 4f electrons of Ho in the core, as those of a trivalent ion, so its 4f moments and levels are left out unless a method treats that shell by name."]}, "notes": ["Ho is calculated as trivalent, with its 4f electrons held in the core, so their moment and levels are left out. Its PAW file is pslibrary's, regenerated by Quantum ESPRESSO 7.5's atomic code with an added f projector that was set by agreement with VASP.", "Holding 4f in the core leaves false steps in formation energy. Beyond La's own error against measurement, our sesquioxides in plain r²SCAN are bound too weakly by 0.4 eV for each Pr, 0.25 for Nd and 0.1 for Sm, and too strongly by up to 0.1 for Tb to Er and 0.2 for Tm. Gd's and Lu's, with 4f in the valence, are 0.15 and 0.2 too weak on that scale. The steps are smaller in alloys. The energy above competing phases mostly cancels these steps. A frozen 4f shell overstates the lanthanides' contraction. In our r²SCAN tests against measured cells, insulators' volumes were typically 2% too large with Pr or Nd and 1 to 2% too small with Dy to Tm, against 0.5% too large with Y, La or Lu."], "values": {"volume_Å3_per_atom": 31.03, "density_g_per_cm3": 8.82, "formation_energy_eV_per_atom": 0.0, "band_gap_eV": 0.0, "magnetic_order_without_4f_moments": "ferromagnetic", "net_spin_moment_without_4f_moments_μB_per_formula_unit": 0.59, "largest_atomic_spin_moment_without_4f_moments_μB": 0.34}, "structure": {"cell": {"a": 3.553, "c": 5.677}, "sites": [["Ho", "2c", "1/3", "2/3", 0.25]], "relaxed_in": "r²SCAN+D3", "starting_structure": "a measured one from the Crystallography Open Database", "before_relaxation": {"space_group": "P6_3/mmc", "cell": {"a": 3.577, "c": 5.616}, "sites": [["Ho", "2c", "1/3", "2/3", 0.25]]}}, "measured": ["Measured at an unlisted temperature: a = 3.577 Å and c = 5.616 Å (Spedding et al., Acta Crystallographica, 1956; COD 9010994). The relaxed volume is 0.3% smaller."], "notes_on_the_results": {"notes": ["Relaxed Ho: space group P6_3/mmc, 2 atoms in the primitive cell, 31.03 Å³ per atom, 8.82 g/cm³", "Neighbours: Ho has 12 Ho (6 at 3.50 and 6 at 3.55 Å) [anticuboctahedron].", "Formation energy: 0.000 eV per atom, from hcp Ho (space group P6_3/mmc, with weak ferromagnetic 5d moments in r²SCAN+D3).", "Magnetism: undecided, since the lowest states are too close to rank with confidence. One has opposed spins and no net moment, and the results here are for another, which is ferromagnetic, with a net moment of 0.59 μB per formula unit (μ₀M = 0.221 T). The moments within atomic spheres, whose radii are about 0.4 of each atom's shortest bond and so grow with it, are Ho 0.34 μB. DFT often gives a metal weak moments that the real one lacks, so these may not be real. Ho's 4f moment is left out, since its 4f electrons are held in the core.", "This is the lowest state found from seven collinear starts. On the structure relaxed from parallel spins, rougher runs with fewer k-points give the states these energies in meV per Ho, by the share of Ho–Ho pairs that are opposed: parallel, 0; half at 3.50 Å (0.2 μB on Ho), +3.3; no moments, +24. With each relaxed and with the full k-points, the best other state lies 2.4 meV per Ho higher.", "Band gap (r²SCAN+D3): none, so it is a metal. The density of states at the Fermi level, averaged over about 0.1 eV, is 0.86 per eV per atom. Its spin polarisation is 2%, in favour of the minority spin."]}, "run_times": {"this_calculation": ["Our DFT code, r²SCAN+D3 single point, 8 runs: from 2 s (2 atoms, 1,152 k-points, light settings) to 61 s (4 atoms, 576 k-points, spin-polarised, light settings) on 4 vCPUs, summing to 3.8 min.", "Our DFT code, r²SCAN+D3 relaxation, 2 runs (2 atoms, 1,764 k-points, spin-polarised, 4 steps): 28 to 49 s each on 4 vCPUs.", "Our DFT code, r²SCAN+D3 relaxation, 5 runs (spin-polarised): from 16 s (4 atoms, 432 k-points, 4 steps) to 60 s (4 atoms, 2,166 k-points, 4 steps) on 16 vCPUs, summing to 2.3 min.", "Our DFT code, r²SCAN+D3 single point with band energies (2 atoms, 4,332 k-points, bands at 300 k-points, spin-polarised): 40 s on 4 vCPUs (Intel Xeon).", "s-dftd3, D3 dispersion energies at several volumes (2 atoms): 1 s on 4 vCPUs (AMD EPYC).", "Together these used 60 vCPU-minutes."]}}